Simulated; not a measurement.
{"formula": "PbVO3", "space_group": "Pm-3m", "property": "Bader charges", "method": {"name": "r²SCAN+U (U = 1 eV on V), with Bader's analysis of the density", "program": "our DFT code", "known_error": "In our tests on over 100 crystals, our DFT code's and VASP's mean charges of an element differed by 0.01 e in the median, and by about 0.3 e at most, in perchlorates, where our DFT code's match a calculation with all the electrons."}, "notes": ["A Bader charge is not an oxidation state: in a salt it's usually smaller, and in an alloy it also counts how the atoms share the space.", "Our own script averages the atoms' charges, and gives any maximum of the density on a bond between two like atoms of a non-metal or metalloid to those atoms.", "Electrons between the atoms, as in an electride, count as an atom's unless the density has a maximum there.", "The values leave out spin–orbit coupling.", "The remaining notes are on the crystal's structure and ground state.", "A real form can lie above another if it is made at high pressure or temperature. DFT can also misrank two forms, as r²SCAN puts rutile above anatase, and hcp Co above bcc.", "r²SCAN+U can choose the wrong magnetic order, or give one to a crystal that really has none.", "A U can give moments to a compound with one d electron that really has none, as it does the metal SrVO₃, and VO₂, whose ions really pair."], "caution": "The crystal's structure or ground state is in some doubt; see the notes after the results.", "structure": {"cell": {"a": 3.877}, "sites": [["Pb", "1a", 0, 0, 0], ["V", "1b", 0.5, 0.5, 0.5], ["O", "3c", 0, 0.5, 0.5]], "relaxed_in": "r²SCAN+U (U = 1 eV on V)", "starting_structure": "a calculated one from the Materials Project"}, "values": {"mean_charges_e": {"Pb": 1.48, "V": 2.19, "O": -1.22}, "mean_basin_volumes_Å3": {"Pb": 17.8, "V": 6.8, "O": 11.2}}, "ground_state": {"method": "r²SCAN+U", "program": "our DFT code", "energy_above_hull_meV_per_atom": 90, "magnetic_order": "ferromagnetic"}, "notes_on_the_results": {"notes": ["The remaining notes are on the crystal's structure and ground state.", "Another structure of this formula, a measured one (COD 4000425) in space group P4mm, lies 75 meV per atom below the crystal.", "The V ions lie on a symmetry axis and, by a rough count from the net moment, may have their d level partly filled, and no run started from a Jahn–Teller distortion that alternates from ion to ion. So r²SCAN+U could have missed a gap that needs such a distortion, or an order of the orbitals or charges.", "The crystal comes out as a metal with its U, which suits insulators: a U favours moments, and an order of charges or orbitals that would open a gap can be missed."]}, "run_times": {"this_property": ["Our DFT code, r²SCAN+U single point with Bader charges (5 atoms, 2,048 k-points, spin-polarised): 18 s on 4 vCPUs (AMD EPYC)."]}}